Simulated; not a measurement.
{"formula": "LiCr2PaO8", "space_group": "I-4m2", "property": "Bader charges", "method": {"name": "r²SCAN, with Bader's analysis of the density", "program": "our DFT code", "known_error": "In our tests on over 100 crystals, our DFT code's and VASP's mean charges of an element differed by 0.01 e in the median, and by about 0.3 e at most, in perchlorates, where our DFT code's match a calculation with all the electrons."}, "notes": ["Sites are numbered by element in the order of the structure's list, and are given only where an element's atoms differ by 0.05 e or more.", "A Bader charge is not an oxidation state: in a salt it's usually smaller, and in an alloy it also counts how the atoms share the space.", "Our own script averages the atoms' charges, and gives any maximum of the density on a bond between two like atoms of a non-metal or metalloid to those atoms.", "The values leave out spin–orbit coupling.", "The remaining notes are on the crystal's structure and ground state.", "Few compounds of Pa have been made, so a missing competing phase is likelier than usual.", "r²SCAN can choose the wrong magnetic order, or give one to a crystal that really has none."], "caution": "The crystal's structure or ground state is in some doubt; see the notes after the results.", "structure": {"cell": {"a": 6.917, "c": 6.383}, "sites": [["Li", "2a", 0, 0, 0], ["Cr", "2b", 0, 0, 0.5], ["Cr", "2c", 0, 0.5, 0.25], ["Pa", "2d", 0, 0.5, 0.75], ["O", "8i", 0.2018, 0, 0.3357], ["O", "8i", 0.3146, 0, 0.911]], "relaxed_in": "r²SCAN", "starting_structure": "a calculated one from the Alexandria database"}, "values": {"mean_charges_e": {"Li": 0.94, "Cr": 2.1, "Pa": 3.03, "O": -1.02}, "charges_of_unlike_sites_e": {"Cr1": 2.04, "Cr2": 2.17, "O1": -1.11, "O2": -0.94}, "mean_basin_volumes_Å3": {"Li": 3.7, "Cr": 7.5, "Pa": 15.0, "O": 14.9}}, "ground_state": {"method": "r²SCAN", "program": "our DFT code", "energy_above_hull_meV_per_atom": 85, "magnetic_order": "antiferromagnetic"}, "notes_on_the_results": {"notes": ["The remaining notes are on the crystal's structure and ground state.", "Without a U, the gap in r²SCAN of a compound with moments on an open d shell can be several times too narrow."]}, "run_times": {"this_property": ["Our DFT code, r²SCAN single point with Bader charges (24 atoms, 128 k-points, spin-polarised): 32 s on 16 vCPUs (Intel Xeon)."]}}